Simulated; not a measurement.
{"formula": "GdPd2Ga", "space_group": "Pnma", "property": "magnetic moments under pressure", "method": {"name": "r²SCAN, from cells of slightly less and more volume with the shape and atoms relaxed, at 0 K", "program": "dft", "known_error": "In our tests of r²SCAN on three strongly magnetic metals, the net moment's fall with pressure was within 12% of the measured one in two of them, but three times too small in YFe₂, and in 29 crystals whose d ln m/d ln V was 1 or more, another meta-GGA found no magnetic order in half, and typically differed by a factor of two in the rest."}, "notes": ["The remaining notes are on the crystal's structure and ground state.", "r²SCAN can choose the wrong magnetic order in a metal."], "caution": "The crystal's structure or ground state is in some doubt; see the notes after the results.", "structure": {"cell": {"a": 7.423, "b": 7.087, "c": 5.62}, "sites": [["Gd", "4c", 0.0309, 0.25, 0.1451], ["Pd", "8d", 0.1801, 0.0521, 0.5903], ["Ga", "4c", 0.3824, 0.25, 0.8555]], "relaxed_in": "r²SCAN", "starting_structure": "a calculated one from the Materials Project"}, "values": {"log_moment_slope_with_log_volume": 0.01, "hydrostatic_bulk_modulus_GPa": 113}, "ground_state": {"method": "r²SCAN", "program": "dft", "energy_above_hull_meV_per_atom": 0, "magnetic_order": "ferromagnetic", "kind_of_order_is_decided_in_this_method": false}, "notes_on_the_results": {"notes": ["With 2% less and more volume (steps of 0.02 in ln V), and the shape and atoms relaxed, in the same magnetic order, the pressure changes by +2.38 and −2.15 GPa, which is a bulk modulus of 113 GPa. Each 1% of volume changes a by 0.44%, b by 0.16% and c by 0.40%.", "The integral of the spin density's size, which is 1.86 μB per atom, changes by −0.04% when squeezed and by +0.02% when stretched, so d ln m/d ln V is 0.01. The net moment changes by −0.001 and 0.000 μB per formula unit.", "The remaining notes are on the crystal's structure and ground state.", "The magnetic order is undecided, since the lowest states are too close to rank with confidence."]}, "run_times": {"this_property": ["r²SCAN relaxation in a fixed cell, 8 runs (16 atoms, 300 k-points, spin-polarised): from 25 s (1 step) to 2.5 min (4 steps) on 16 vCPUs, summing to 8.1 min."]}}